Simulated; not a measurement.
{"formula": "Ca4MgSi2N6", "space_group": "Fddd", "property": "point defect", "of": {"defect": "interstitial H"}, "method": {"name": "HSE06 supercell at one k-point, with the atoms held where r²SCAN left them after a search in PBEsol, and corrected for its size", "program": "VASP 6.6.1, with our DFT code for the band gap and the permittivities, and pydefect 0.10.1 for the correction", "known_error": "Hydrogen's levels were 0.09 eV from measured ones on average in eight semiconductors, though in wide gaps it came out deep where a shallow state is also seen."}, "notes": ["Charges from +1 to −1 were calculated, in a supercell of 78 atoms whose images lie 9.6 Å apart. There, at one mean-value k-point, away from Γ, VASP relaxed twelve defect structures with PBEsol, and then, with r²SCAN, the best at each charge that the defect held. A relaxation stops, often at its first step in the second functional, once it is predicted to gain under 4 meV more in the first or 8 meV in the second, and that gain is counted. One that runs out of steps may have up to 50 meV left. The size correction (after Kumagai and Oba) uses a static permittivity of 13 to 35 by axis.", "Only its likeliest places were calculated, so a lower one may have been missed. Only the nearest neighbours are listed, so longer bonds may be left out.", "The remaining notes are on the crystal's structure and ground state.", "The gap in r²SCAN is typically 20 to 30% too narrow, by our tests."], "caution": "Some of these results are doubtful; see the notes after them.", "values": {"host_band_gap_eV": 3.65, "stable_charges": [1, -1], "transition_levels": [{"charges": "+1/-1", "above_valence_band_eV": 2.31, "below_conduction_band_eV": 1.34}]}, "structure": {"origin_choice": 2, "cell": {"a": 7.559, "b": 9.624, "c": 19.273}, "sites": [["Ca", "16g", 0.125, 0.125, 0.2876], ["Ca", "16g", 0.125, 0.125, 0.4729], ["Mg", "8a", 0.125, 0.125, 0.125], ["Si", "16e", 0.4682, 0.125, 0.125], ["N", "16f", 0.125, 0.4852, 0.125], ["N", "32h", 0.0884, 0.371, 0.4481]], "relaxed_in": "r²SCAN", "starting_structure": "a guess, made by putting other elements into another crystal's structure, and relaxing or resizing it with learned potentials"}, "ground_state": {"method": "r²SCAN", "program": "our DFT code", "energy_above_hull_meV_per_atom": 0, "magnetic_order": "none"}, "notes_on_the_results": {"notes": ["VASP then ran HSE06 on four of the defect's structures and on the perfect cell, with the atoms held. Those are the states that were stable in r²SCAN or might become so, and the hybrid hasn't tested any other charge. The valence-band top is the perfect cell's highest level, moved by r²SCAN's step from its k-point to the true top, and the gap of 3.6 eV is HSE06's by our DFT code.", "As the Fermi level rises through the gap, the defect's charge goes from +1 to −1. (+1/−1) lies 2.31 eV above the valence-band top and 1.34 eV below the conduction-band bottom. It takes more than one electron at once (negative U), and there the charge 0 lies 0.75 eV higher.", "Counting from the valence-band top, the study from r²SCAN's energies, in the same gap, has (+1/−1) at 2.25 eV.", "At a charge of +1, it has 1 N at 1.03 Å. At a charge of −1, it has 1 Mg at 1.79 Å and 2 Ca at 2.20 to 2.34 Å.", "HSE06 often makes so wide a gap too narrow, by a few tenths of an eV or, in the widest, by over 2 eV, so levels may lie further from one edge or both than is given, and one just inside the true gap may be missed."]}, "run_times": {"this_property": ["Our DFT code, r²SCAN single point (26 atoms, 32 k-points): 11 s on 4 vCPUs (AMD EPYC).", "Our DFT code, HSE06 single point with band energies (26 atoms, 3×3×3 k-mesh, bands at 4 k-points): 97 s on 16 vCPUs (AMD EPYC).", "Our DFT code, r²SCAN single point with band energies (26 atoms, 63 k-points, bands at 4 k-points): 18 s on 4 vCPUs (AMD EPYC).", "Our DFT code, r²SCAN DFPT Γ-point phonons, permittivity and Born charges with their ground state (26 atoms, 32 k-points, further k-points of its own for the field's response): 43 s on 16 vCPUs (AMD EPYC).", "pydefect, finite-size charge corrections, 20 runs: 3 to 7 s each on 4 vCPUs (AMD EPYC), summing to 70 s.", "Its runs, timed or not, include those on the perfect crystal, and the semilocal search for the defect's structures."]}}